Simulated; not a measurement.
{"formula": "Pb3Cd2O8", "space_group": "C2/m", "property": "spin–orbit splittings at the band edges", "method": {"name": "r²SCAN with spin–orbit coupling", "program": "dft", "known_error": "In our tests on 11 semiconductors with no atom heavier than tellurium, r²SCAN's split-off energies were typically 5% under the measured ones (in Carrier and Wei, arXiv:cond-mat/0403409), while its gaps are usually too narrow, and its spin splittings have had only one test against measurement (Sakano et al., arXiv:1205.3005)."}, "notes": ["The bands, and so the gap, were made self-consistent with spin–orbit coupling, with no atom moved.", "The crystal has an inversion, which with time reversal keeps every level twofold, so no band's spins are split.", "The remaining notes are on the crystal's structure and ground state.", "The gap of an oxide of Zn, Cd, In or tetravalent Sn in r²SCAN is often half the real one."], "values": {"r²SCAN_gap_without_the_coupling_eV": 0.54, "r²SCAN_gap_with_the_coupling_eV": 0.56, "valence_top_at": "Γ", "conduction_bottom_at": "Γ", "valence_spin_splitting_meV": 0, "valence_spin_splitting_coefficient_α_eV_Å": 0, "conduction_spin_splitting_meV": 0, "conduction_spin_splitting_coefficient_α_eV_Å": 0}, "structure": {"cell": {"a": 10.837, "b": 6.551, "c": 5.681, "beta": 103.67}, "sites": [["Pb", "2a", 0, 0, 0], ["Pb", "4h", 0, 0.2567, 0.5], ["Cd", "4i", 0.294, 0, 0.9028], ["O", "4i", 0.1039, 0, 0.3781], ["O", "4i", 0.3945, 0, 0.6101], ["O", "8j", 0.1202, 0.2234, 0.8719]], "relaxed_in": "r²SCAN", "starting_structure": "a calculated one from the Alexandria database"}, "ground_state": {"method": "r²SCAN", "program": "dft", "energy_above_hull_meV_per_atom": 48, "magnetic_order": "none"}, "notes_on_the_results": {"notes": ["Without the coupling, neither edge is a threefold level that lies clear of the other bands, so no split-off energy is given."]}, "run_times": {"this_property": ["r²SCAN+SOC single point with band energies (13 atoms, 72 k-points, with a search for the band edges over many further k-points): 22 s on 16 vCPUs (Intel Xeon)."]}}